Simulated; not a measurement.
{"formula": "YbNi2Si2", "space_group": "I4/mmm", "property": "relaxed structure and formation energy", "method": {"name": "r²SCAN", "program": "our DFT code", "known_error": "On alloys and other crystals with few anions or none in our tests, it missed measured formation enthalpies by 0.05 eV per atom and volumes by 1.5% on average."}, "notes": ["A learned potential took the relaxation's first steps, and DFT finished it. No distortion of lower symmetry was looked for, except any that an order of spins or orbitals brings, so the crystal may be unstable against one.", "The hull is built from a list of measured and predicted phases of these elements, in the same method. Most of those were relaxed by a learned potential and then loosely by DFT, which in a few left the potential's cell as it was.", "In our tests the cohesive energies of 22 transition metals missed by 0.4 eV per atom on average, and a compound carries its elements' errors in proportion.", "The states at the Fermi level are averaged over about 0.1 eV.", "The formation energy is relative to fcc Yb, ferromagnetic fcc Ni and diamond Si.", "Our list of phases has no other structure of this formula, so none was compared.", "r²SCAN binds trivalent Yb too weakly, by about 0.6 eV for each Yb atom beyond its usual error, and divalent YbCl₂ by 0.4, in our tests against measurement. It also puts Yb's filled 4f levels too high, which narrows the gap of a compound of divalent Yb or closes it."], "caution": "Some of these results are doubtful; see the notes after them.", "structure": {"cell": {"a": 3.922, "c": 9.527}, "sites": [["Yb", "2a", 0, 0, 0], ["Ni", "4d", 0, 0.5, 0.25], ["Si", "4e", 0, 0, 0.3721]], "relaxed_in": "r²SCAN", "before_relaxation": {"source": "a calculated one from the Materials Project", "space_group": "I4/mmm", "cell": {"a": 3.987, "c": 9.479}, "sites": [["Yb", "2a", 0, 0, 0], ["Ni", "4d", 0, 0.5, 0.25], ["Si", "4e", 0, 0, 0.3707]]}}, "values": {"formation_energy_eV_per_atom": -0.772, "energy_above_hull_meV_per_atom": 0, "cohesive_energy_eV_per_atom": 4.91, "band_gap_eV": 0.0, "states_at_fermi_level_per_eV_per_atom": 1.1, "unenhanced_sommerfeld_coefficient_mJ_per_K2_per_mol_of_atoms": 2.58, "density_g_per_cm3": 7.85, "volume_Å3_per_atom": 14.66, "magnetic_order": "antiferromagnetic", "kind_of_order_is_decided_in_this_method": false, "net_moment_μB_per_formula_unit": 0.0, "formation_energy_with_spin_orbit_eV_per_atom": -0.787, "band_gap_with_spin_orbit_eV": 0.0, "states_at_fermi_level_with_spin_orbit_per_eV_per_atom": 1.44, "dimensions_of_bonding": 3, "is_polar": false, "nearest_neighbours_Å": {"Ni–Si": 2.28, "Yb–Si": 3.03}, "neighbours": {"Yb": "8 Si at 3.03 Å and 8 Ni at 3.09 Å [2 more Si at 3.55 Å]", "Ni": "4 Si at 2.28 Å, 4 Ni at 2.77 Å and 4 Yb at 3.09 Å", "Si": "4 Ni at 2.28 Å, 1 Si at 2.44 Å and 4 Yb at 3.03 Å [1 more Yb at 3.55 Å]"}, "shortest_distances_of_other_pairs_Å": {"Yb–Yb": 3.92}, "lowest_mixture_of_other_formulas": [{"formula": "YbNi3Si2", "space_group": "C2/m", "share_of_atoms": 0.6, "formation_energy_eV_per_atom": -0.698, "structure_is_by_analogy": true}, {"formula": "YbNiSi2", "space_group": "Cmcm", "share_of_atoms": 0.4, "formation_energy_eV_per_atom": -0.764, "structure_is_from": "the Materials Project"}], "energy_above_that_mixture_meV_per_atom": -48}, "notes_on_the_results": {"notes": ["The values with spin–orbit coupling rest on a further run, with no atom moved and the spins started along c. All the others leave it out. In our tests on six compounds, our DFT code and VASP differed by 0.01 eV per atom on average in the coupling's effect on the formation energy. The coupling's change in the states at the Fermi level is so large that it may come from a sharp peak in the density of states, and is then unreliable.", "The relaxed crystal is itself among the listed phases, one from the Materials Project, and the Materials Project or the COD lists a sample in its space group.", "The magnetic order is undecided, since the lowest states are too close to rank with confidence. DFT often gives a metal weak moments that the real one lacks, so this one's may not be real.", "Spin–orbit coupling takes its largest spin moment from 0.32 to 0.16 μB."]}, "run_times": {"relaxation_and_ground_state": ["Our DFT code, r²SCAN single point, 7 runs: from 8 s (5 atoms, 576 k-points, light settings) to 83 s (10 atoms, 288 k-points, spin-polarised, light settings) on 4 vCPUs (AMD EPYC), summing to 6.2 min.", "Our DFT code, r²SCAN single point (10 atoms, 288 k-points, spin-polarised, light settings): 25 s on 16 vCPUs (AMD EPYC).", "Our DFT code, r²SCAN relaxation (5 atoms, 512 k-points, spin-polarised, 6 steps): 2.2 min on 4 vCPUs (AMD EPYC).", "Our DFT code, r²SCAN single point with band energies (10 atoms, 600 k-points, bands at 160 k-points, spin-polarised): 37 s on 16 vCPUs (AMD EPYC).", "Our DFT code, r²SCAN single point with density of states (10 atoms, 128 k-points, 1,024-point k-mesh for the density of states, spin-polarised): 14 s on 16 vCPUs (AMD EPYC).", "Our DFT code, r²SCAN+SOC single point with density of states (10 atoms, 128 k-points, 1,024-point k-mesh for the density of states): 2.4 min on 16 vCPUs (AMD EPYC).", "Together these used 93 vCPU-minutes."]}}